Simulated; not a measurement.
{"formula": "FeP2", "space_group": "Pnnm", "property": "point defect", "of": {"defect": "Ge on P's site"}, "method": {"name": "DD-RSH-CAM supercell at one k-point, with the atoms held where r²SCAN left them after a search in PBEsol, and corrected for its size", "program": "VASP 6.6.1, with our DFT code for the band gap and the permittivities, and pydefect 0.10.1 for the correction", "known_error": "Four deep acceptors' levels were 0.4 to 1.2 eV deeper than measured."}, "notes": ["Charges from +1 to −1 were calculated, in a supercell of 72 atoms whose images lie 9.9 Å apart. There, at one mean-value k-point, away from Γ, VASP relaxed nine defect structures with PBEsol, and then, with r²SCAN, the best at each charge that the defect held. A relaxation stops, often at its first step in the second functional, once it is predicted to gain under 4 meV more in the first or 8 meV in the second, and that gain is counted. One that runs out of steps may have up to 50 meV left. The size correction (after Kumagai and Oba) uses a static permittivity of 27 to 37 by axis.", "Only the nearest neighbours are listed, so longer bonds may be left out."], "caution": "Some of these results are doubtful; see the notes after them.", "values": {"host_band_gap_eV": 1.64}, "structure": {"cell": {"a": 4.928, "b": 5.633, "c": 2.718}, "sites": [["Fe", "2a", 0, 0, 0], ["P", "4g", 0.1713, 0.3692, 0]], "relaxed_in": "r²SCAN", "starting_structure": "a calculated one from the Materials Project"}, "ground_state": {"method": "r²SCAN", "program": "our DFT code", "energy_above_hull_meV_per_atom": 0, "magnetic_order": "none"}, "notes_on_the_results": {"notes": ["VASP then ran DD-RSH-CAM on two of the defect's structures and on the perfect cell, with the atoms held. Those are the states that were stable in r²SCAN or might become so, and the hybrid hasn't tested any other charge. The valence-band top is the perfect cell's highest level, moved by r²SCAN's step from its k-point to the true top, and the gap of 1.6 eV is DD-RSH-CAM's by our DFT code. DD-RSH-CAM's share of exact exchange falls from 100% at short range to 5% at long range, which is the inverse of the crystal's electronic permittivity, and is half way between at 0.3 Å. Where a band edge is made of d levels whose shell isn't full, DD-RSH-CAM's gap can be far too wide: by 1 to 3 eV in the monoxides from MnO to NiO (Liu et al., 2020, J. Phys.: Condens. Matter 32, 015502). In our tests it is 0.7 eV too wide in TiO₂, whose shell is empty, and in LiCoO₂, whose cobalt has no moment, it is 6.5 eV where HSE06 gives 4.2.", "In a hybrid, at least one of this crystal's defects came out stable throughout the gap with its spin spread over many atoms. So the host's own atoms probably take moments in any cell that has spin, which then lies far too low beside those that were run without it. No charge or level here is settled.", "As the Fermi level rises through the gap, the defect's charge seems to go from +1 to −1. (+1/−1) isn't settled: at a charge of 0, not every starting structure settled in the search for a distortion that traps its hole. Whatever that state's energy, the charges +1 and −1 cross 0.59 eV above the valence-band top and 1.05 eV below the conduction-band bottom, so the acceptor level is at least that deep. The charge of +1 may not be stable at all, since the state at a charge of 0 may lie lower.", "Counting from the valence-band top, the study from r²SCAN's energies, in HSE06's gap of 1.6 eV, has (+1/−1) unsettled at 0.65 eV. Not all of that study's levels are settled.", "At a charge of −1, it has 3 Fe at 2.31 to 2.36 Å and 3 P at 2.31 to 2.71 Å, where P had 3 Fe at 2.24 Å and 3 P at 2.24 to 2.72 Å. At a charge of +1, it has 3 Fe at 2.25 to 2.29 Å and 3 P at 2.72 Å, where P had 3 Fe at 2.24 Å and 3 P at 2.24 to 2.72 Å.", "At a charge of +1, DD-RSH-CAM leaves a force of 0.9 eV/Å, net of any in the perfect cell, on an atom, so that state might gain up to some tenths of an eV by relaxing.", "Not every starting structure settled in the search for a distortion that traps a hole at a charge of −1, so a lower state at a charge of 0 may have been missed.", "The remaining notes are on the crystal's structure and ground state.", "At its size, the gap in r²SCAN is typically 20 to 40% too narrow, by our tests, and can be under half the real one."]}, "run_times": {"this_property": ["Our DFT code, r²SCAN DFPT permittivity and Born charges with their ground state (6 atoms, 320 k-points, further k-points of its own for the field's response): 16 s on 16 vCPUs (AMD EPYC).", "Our DFT code, RPA@r²SCAN dielectric matrix at one q-point with its ground state (6 atoms, 8 k-points, 677 empty bands, 150 eV screening cutoff): 9 s on 4 vCPUs (AMD EPYC).", "Our DFT code, DD-RSH-CAM single point (6 atoms, 250 k-points): 29 s on 16 vCPUs (AMD EPYC).", "Our DFT code, DD-RSH-CAM's screened stand-in single point with band energies, 2 runs (6 atoms, 250 k-points): 42 s (bands at 1 k-point) and 67 s (bands at 5 k-points) on 16 vCPUs (AMD EPYC).", "Our DFT code, r²SCAN single point (6 atoms, 108 k-points): 5 s on 4 vCPUs (AMD EPYC).", "Our DFT code, HSE06 single point with band energies (6 atoms, 250 k-points, bands at 5 k-points): 66 s on 16 vCPUs (AMD EPYC).", "Our DFT code, r²SCAN single point with band energies (6 atoms, 270 k-points, bands at 4 k-points): 5 s on 4 vCPUs (AMD EPYC).", "Our DFT code, r²SCAN DFPT Γ-point phonons, permittivity and Born charges with their ground state (6 atoms, 320 k-points, further k-points of its own for the field's response): 24 s on 16 vCPUs (AMD EPYC).", "pydefect, finite-size charge corrections, 10 runs: 2 to 3 s each on 4 vCPUs, summing to 23 s.", "Its runs, timed or not, include those on the perfect crystal, and the semilocal search for the defect's structures."]}}